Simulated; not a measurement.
{"formula": "Cs2HgCl4", "space_group": "Pnma", "property": "relaxed structure and ground state", "method": {"name": "revPBE+D3", "program": "dft", "in_general": "The crystal is relaxed with density functional theory in a plane-wave PAW code, using revPBE+D3, with spin. That is revPBE, a GGA functional, with the D3(BJ) correction for dispersion forces. DFT starts from a learned potential's guess (PET-MAD or PET-OMat) where that lies near the starting structure, and from the starting structure too where the guess goes far. A few collinear magnetic orders are tried wherever a moment survives, and the relaxation keeps the starting symmetry unless such an order lowers it. All this is at 0 K, for perfectly ordered crystals, without zero-point energy, spin–orbit coupling or a Hubbard U."}, "structure": {"cell": {"a": 10.103, "b": 7.668, "c": 13.545}, "sites": [["Cs", "4c", 0.0204, 0.25, 0.1737], ["Cs", "4c", 0.3776, 0.25, 0.913], ["Hg", "4c", 0.2827, 0.25, 0.5776], ["Cl", "4c", 0.0281, 0.25, 0.904], ["Cl", "4c", 0.1847, 0.25, 0.4035], ["Cl", "8d", 0.1711, 0.5148, 0.6515]], "relaxed_in": "revPBE+D3", "starting_structure": "a calculated one from the Materials Project", "before_relaxation": {"space_group": "Pnma", "cell": {"a": 9.948, "b": 7.573, "c": 13.672}, "sites": [["Cs", "4c", 0.0157, 0.25, 0.1773], ["Cs", "4c", 0.3851, 0.25, 0.9252], ["Hg", "4c", 0.2881, 0.25, 0.5756], ["Cl", "4c", 0.0354, 0.25, 0.9144], ["Cl", "4c", 0.1788, 0.25, 0.4069], ["Cl", "8d", 0.1754, 0.5139, 0.6519]]}}, "values": {"volume_Å3_per_atom": 37.48, "density_g_per_cm3": 3.85, "formation_energy_eV_per_atom": -1.57, "band_gap_eV": 3.04, "least_direct_gap_eV": 3.04, "magnetic_order": "none"}, "notes_on_the_results": {"notes": ["Relaxed Cs₂HgCl₄: space group Pnma, 28 atoms in the primitive cell, 37.48 Å³ per atom, 3.85 g/cm³", "Neighbours: Cs1 has 9 Cl at 3.53 to 4.01 Å. Cs2 has 8 Cl at 3.53 to 3.97 Å [3 more Cl at 4.56 to 4.59 Å]. Hg has 4 Cl (1 at 2.49, 2 at 2.53 and 1 at 2.56 Å) [HgCl₄ tetrahedron, angles 101 to 119°]. Cl1 has 1 Hg at 2.49 Å and 4 Cs (1 at 3.53, 1 at 3.65 and 2 at 4.01 Å). Cl2 has 1 Hg at 2.56 Å and 5 Cs at 3.53 to 3.97 Å. Cl3 has 1 Hg at 2.53 Å and 4 Cs at 3.55 to 3.73 Å.", "Formation energy: −1.570 eV per atom, from bcc Cs (space group Im-3m), bcc Hg (space group Im-3m; revPBE+D3 puts this form 12 meV per atom lower than α-Hg) and Cl₂ molecules.", "Magnetism: no moments survive from a start with parallel spins.", "Band gap (revPBE+D3): 3.04 eV, direct, at Γ."]}, "run_times": {"this_calculation": ["The learned potential PET-MAD, first guess at the structure, which DFT may not use (28 atoms): 12 s on 4 vCPUs (AMD EPYC).", "revPBE+D3 single point (28 atoms, 12 k-points, spin-polarised): 54 s on 4 vCPUs (Intel Xeon).", "revPBE+D3 relaxation, 2 runs (28 atoms): 10 s (54 k-points, 2 steps) and 11 s (12 k-points, 7 steps) on 16 vCPUs (AMD EPYC).", "revPBE+D3 single point with band energies (28 atoms, 12 k-points, bands at 28 k-points): 19 s on 16 vCPUs (AMD EPYC).", "revPBE+D3 single point with band energies (28 atoms, 12 k-points, bands at 4 k-points): 30 s on 4 vCPUs (Intel Xeon).", "s-dftd3, D3 dispersion energies at several volumes (28 atoms): 1 s on 4 vCPUs (AMD EPYC).", "Together these used 17 vCPU-minutes."]}}